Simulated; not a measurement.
{"material": "amorphous SiO₂/largely crystalline HfO₂ with an oxide layer of 50% Pr and 50% W", "family": "dipole layers between amorphous silica and largely crystalline hafnia", "design": {"dopant": "Pr", "codopant": "W", "share": 50}, "added_cations_1e14_per_cm2": {"Pr": 3.63, "W": 3.63}, "method": "Learned potentials made this structure. NEP89 quenched the two films, and PET-MAD relaxed them, and then, with every mass set to 25 u, melted the middle of the stack at 5000 K, held it at 3200 K for 4.5 ps, cooled it to 1400 K in 9 ps and then to 100 K, and relaxed it. r²SCAN in our DFT code at 500 eV (PAW, Γ point, dipole correction) then relaxed it for up to 12 steps, towards 0.12 eV/Å. Atoms tagged 0 stayed where the potentials put them, and those tagged 2 moved as one body. The undoped stacks' and crystalline oxides' values were calculated beforehand in our DFT code, with the same PAW files. A threshold shift is the vacuum step of a blank, which is the same stack with a layer of HfO₂, less this stack's. The learned potential is poor for open 4f shells, so it melted La in place of Pr, and only the DFT relaxation tells the two apart. There Pr is trivalent, with its 4f electrons held in the core, so their levels are left out of the gap.", "check_against_measurements": "This method missed its check: for six elements, differences between mean shifts were 0.32 V off, where 0.25 was allowed and predicting no change gives 0.44. That supports a large change's direction, and not its size. The other quantities are unchecked. No measured shift was compared for Pr. No measured shift was compared for W.", "limits": "There is no silicon channel, gate metal or fixed charge, and the layer was put at the interface by hand. The potentials have no explicit long-range electrostatics. PET-MAD's energies favour large dipoles more than r²SCAN's do, so it probably exaggerates differences between layers. The slab's free faces can set its gap. The melt's height is fixed by an assumed volume for each oxide, which the added thickness mostly repeats.", "note": "This is one small glass. Its step scatters from glass to glass by 0.6 to 1.2 V, depending on the layer, so only the mean of many is a prediction. A state's shares are as our DFT code divides it among the atoms, and another division would give other shares.", "caution": "Some of these results are doubtful; see the notes after them.", "zero_of_the_shifts": "The blank only adds HfO₂ to HfO₂, which should shift nothing, yet its vacuum step lies 0.26 ± 0.05 V from that of the stack with no layer, for an unknown cause. So the zero of these shifts is unsure by about that much, and those from the blank were mostly more negative than the measured ones.", "threshold_shift_of_all_cells_V": {"mean": -0.408, "standard_error": 0.081, "cells": 127, "mean_from_the_stack_with_no_layer": -0.145}, "r2SCAN": {"vacuum_step_hafnia_less_silica_eV": -1.452, "slab_gap_eV": 3.185, "highest_filled_state_shares": {"Si": 0.0, "O": 0.96, "Hf": 0.04, "Pr": 0.01, "W": 0.0}, "lowest_empty_state_shares": {"Si": 0.01, "O": 0.4, "Hf": 0.06, "Pr": 0.01, "W": 0.52}, "threshold_shift_V": -0.523, "largest_force_left_eV_per_angstrom": 0.115, "dopants": {"Pr": {"effective_coordination_number": 5.31, "oxygen_bond_angstrom": 2.409, "share_of_its_oxygens_on_Si": 0.26, "share_of_its_oxygens_on_Hf": 0.37}, "W": {"effective_coordination_number": 4.28, "oxygen_bond_angstrom": 1.815, "share_of_its_oxygens_on_Si": 0.11, "share_of_its_oxygens_on_Hf": 0.44}}, "Si_O_Si_bridges": 47, "oxygens_on_one_Si": 3, "O_O_bonds": 0}, "structure_from_the_learned_potentials": {"cell_angstrom": [10.5, 10.5, 30.0], "elements": "Si Si O O O Si O Si Si O O Si O O Si O O O O O O Si O O Si Si Si Si O O O Si O O O O Si O Si O O O O O Si O O O Si O O Si O Si O O Si O O O Si O Si O O O O O Si O Si O O O O Hf O Hf O Hf O O Hf O Hf Hf O O Hf O O O Hf O Hf O Hf O O O Hf O Hf O Hf Hf O Hf O O O O O O O O O O O O Hf O O O O Hf Hf O O Hf O O O Hf Hf Hf O Hf O O Hf O O O Pr W O O O O O O O Pr W O Pr W O O O W Pr O O O O O O O", "tags": "01101100010001111011011010111101100111011111110010010011101000001100010021211111222212222112121221111122111221211121212122121212122221222111221111111111111111111111111111", "positions_angstrom": [[5.265, 9.789, 6.167], [7.615, 5.711, 9.186], [1.884, 4.362, 16.968], [4.364, 3.748, 6.572], [8.589, 4.942, 10.265], [3.167, 4.322, 11.354], [2.082, 4.79, 7.222], [4.171, 7.804, 8.18], [0.012, 1.104, 6.894], [2.933, 7.847, 12.135], [4.382, 6.175, 7.9], [0.307, 8.926, 5.902], [2.952, 1.602, 7.377], [8.275, 4.101, 13.008], [10.163, 1.108, 11.431], [5.593, 3.442, 17.397], [6.46, 5.784, 12.312], [5.263, 8.869, 7.544], [10.49, 4.064, 11.708], [1.215, 0.883, 11.945], [6.665, 4.502, 8.692], [4.038, 8.676, 11.3], [1.769, 2.935, 9.065], [0.81, 10.486, 6.005], [2.822, 1.186, 11.57], [8.231, 9.89, 6.139], [9.513, 8.464, 11.242], [6.738, 7.208, 11.581], [2.113, 5.577, 11.26], [3.634, 1.72, 13.121], [0.596, 0.721, 8.392], [6.806, 4.186, 12.361], [9.433, 1.787, 12.731], [3.448, 6.298, 5.531], [4.139, 8.991, 5.241], [9.587, 10.092, 11.357], [4.309, 3.13, 13.676], [6.497, 3.33, 10.972], [2.056, 1.378, 8.71], [3.744, 10.199, 11.881], [9.386, 8.177, 9.684], [3.894, 9.695, 19.294], [6.759, 6.839, 9.997], [1.401, 6.564, 13.806], [9.854, 3.895, 10.194], [3.643, 4.416, 12.926], [1.498, 8.148, 5.111], [10.365, 4.466, 8.698], [9.737, 3.426, 13.037], [6.758, 9.815, 5.48], [2.825, 8.132, 7.322], [5.645, 3.61, 9.594], [8.307, 6.558, 7.992], [2.994, 7.885, 5.714], [3.974, 8.235, 9.736], [2.825, 0.704, 9.93], [1.668, 6.846, 12.213], [8.932, 0.849, 6.531], [0.334, 7.65, 11.722], [9.318, 9.075, 5.213], [3.603, 5.219, 6.792], [0.397, 2.699, 6.783], [4.455, 2.186, 7.178], [5.073, 0.924, 6.341], [4.328, 4.424, 10.176], [2.685, 2.809, 11.242], [5.297, 2.321, 8.577], [10.45, 8.149, 7.32], [1.056, 3.74, 7.892], [8.168, 7.901, 11.98], [9.045, 8.014, 8.15], [8.076, 9.159, 7.572], [2.077, 5.666, 24.829], [7.449, 4.161, 19.358], [9.072, 5.665, 24.826], [8.725, 8.248, 19.265], [7.257, 9.563, 19.295], [0.292, 6.373, 20.907], [9.392, 4.517, 21.237], [7.245, 0.508, 20.736], [9.066, 2.856, 24.885], [2.071, 0.415, 24.835], [0.324, 1.707, 24.463], [0.328, 0.453, 22.88], [5.589, 3.107, 19.558], [9.079, 9.544, 23.366], [9.077, 0.416, 24.837], [0.323, 3.18, 23.077], [3.825, 6.955, 24.461], [2.124, 0.744, 15.569], [5.511, 6.945, 20.937], [5.574, 8.105, 24.888], [5.5, 8.399, 19.504], [5.57, 0.415, 24.822], [7.278, 5.656, 20.651], [7.332, 0.448, 22.879], [2.075, 4.293, 23.358], [9.505, 1.647, 20.211], [8.858, 7.006, 20.902], [7.107, 1.669, 19.09], [3.834, 5.835, 20.655], [5.59, 9.72, 21.195], [9.07, 4.29, 23.36], [7.31, 5.702, 22.879], [8.778, 2.497, 18.229], [3.765, 0.656, 20.741], [5.566, 1.716, 21.095], [5.568, 4.295, 23.362], [2.077, 2.857, 24.886], [7.133, 6.975, 19.037], [2.075, 8.107, 24.887], [1.736, 1.675, 20.867], [5.567, 4.443, 21.225], [3.864, 1.965, 19.241], [7.329, 8.426, 23.076], [8.603, 8.19, 17.178], [5.57, 5.663, 24.84], [8.997, 9.777, 21.181], [3.812, 0.446, 22.874], [1.819, 4.586, 21.167], [5.575, 9.537, 23.358], [5.567, 2.855, 24.886], [2.172, 7.077, 20.715], [3.826, 8.422, 23.069], [4.127, 4.604, 19.132], [3.82, 1.706, 24.455], [0.399, 3.147, 20.731], [3.822, 3.17, 23.061], [2.164, 9.678, 21.261], [7.324, 6.955, 24.463], [0.328, 8.426, 23.066], [0.329, 5.703, 22.874], [7.317, 3.175, 23.067], [0.396, 0.013, 20.633], [0.327, 6.959, 24.457], [2.076, 9.543, 23.36], [3.829, 5.699, 22.878], [2.232, 8.505, 19.146], [0.19, 6.27, 16.067], [3.899, 7.139, 18.892], [7.32, 1.709, 24.457], [9.08, 8.105, 24.889], [5.884, 3.429, 13.431], [6.82, 8.759, 14.895], [10.368, 1.019, 15.035], [6.944, 7.896, 16.39], [5.848, 1.16, 14.57], [9.756, 2.208, 10.231], [0.011, 3.309, 14.413], [10.137, 1.441, 17.226], [0.057, 6.011, 18.847], [0.49, 9.027, 14.861], [3.162, 8.005, 15.122], [2.166, 1.746, 17.636], [5.819, 1.988, 16.164], [1.347, 10.399, 18.838], [3.983, 10.253, 14.584], [0.225, 4.981, 17.357], [9.196, 4.156, 16.971], [0.286, 3.453, 18.791], [6.399, 6.216, 16.114], [1.423, 7.669, 15.406], [4.318, 5.337, 16.985], [4.787, 0.777, 16.91], [5.526, 8.264, 11.852], [1.699, 7.932, 17.244], [7.593, 1.861, 16.527], [5.609, 8.585, 17.349], [4.26, 3.168, 15.315], [0.22, 8.401, 19.852]]}, "structure_after_r2SCAN": {"cell_angstrom": [10.5, 10.5, 30.0], "elements": "Si Si O O O Si O Si Si O O Si O O Si O O O O O O Si O O Si Si Si Si O O O Si O O O O Si O Si O O O O O Si O O O Si O O Si O Si O O Si O O O Si O Si O O O O O Si O Si O O O O Hf O Hf O Hf O O Hf O Hf Hf O O Hf O O O Hf O Hf O Hf O O O Hf O Hf O Hf Hf O Hf O O O O O O O O O O O O Hf O O O O Hf Hf O O Hf O O O Hf Hf Hf O Hf O O Hf O O O Pr W O O O O O O O Pr W O Pr W O O O W Pr O O O O O O O", "tags": "01101100010001111011011010111101100111011111110010010011101000001100010021211111222212222112121221111122111221211121212122121212122221222111221111111111111111111111111111", "positions_angstrom": [[5.265, 9.789, 6.167], [7.622, 5.704, 9.187], [1.896, 3.92, 16.836], [4.364, 3.748, 6.572], [8.598, 4.933, 10.262], [3.157, 4.24, 11.334], [2.082, 4.79, 7.222], [4.171, 7.804, 8.18], [0.012, 1.104, 6.894], [2.937, 7.694, 12.124], [4.382, 6.175, 7.9], [0.307, 8.926, 5.902], [2.952, 1.602, 7.377], [8.281, 4.042, 13.035], [10.129, 1.062, 11.382], [5.641, 3.032, 17.266], [6.463, 5.717, 12.322], [5.263, 8.869, 7.544], [10.473, 3.996, 11.706], [1.179, 0.825, 11.903], [6.665, 4.502, 8.692], [4.014, 8.563, 11.296], [1.771, 2.934, 9.061], [0.81, 10.486, 6.005], [2.796, 1.12, 11.536], [8.231, 9.89, 6.139], [9.504, 8.409, 11.241], [6.737, 7.147, 11.604], [2.097, 5.479, 11.178], [3.634, 1.595, 13.023], [0.596, 0.721, 8.392], [6.819, 4.121, 12.367], [9.392, 1.727, 12.68], [3.448, 6.298, 5.531], [4.139, 8.991, 5.241], [9.562, 10.037, 11.369], [4.31, 2.986, 13.61], [6.54, 3.292, 10.956], [2.056, 1.378, 8.71], [3.654, 10.068, 11.847], [9.377, 8.162, 9.681], [3.901, 9.213, 19.14], [6.76, 6.812, 10.013], [1.34, 6.328, 13.687], [9.842, 3.866, 10.185], [3.628, 4.3, 12.912], [1.498, 8.148, 5.111], [10.365, 4.466, 8.698], [9.735, 3.346, 13.042], [6.758, 9.815, 5.48], [2.825, 8.132, 7.322], [5.669, 3.588, 9.598], [8.307, 6.558, 7.992], [2.994, 7.885, 5.714], [3.955, 8.187, 9.729], [2.835, 0.67, 9.901], [1.642, 6.729, 12.139], [8.932, 0.849, 6.531], [0.342, 7.6, 11.678], [9.318, 9.075, 5.213], [3.603, 5.219, 6.792], [0.397, 2.699, 6.783], [4.455, 2.186, 7.178], [5.073, 0.924, 6.341], [4.343, 4.368, 10.19], [2.648, 2.744, 11.219], [5.297, 2.321, 8.577], [10.45, 8.149, 7.32], [1.056, 3.74, 7.892], [8.171, 7.838, 11.989], [9.045, 8.014, 8.15], [8.076, 9.159, 7.572], [2.07, 5.187, 24.648], [7.454, 3.67, 19.217], [9.066, 5.187, 24.644], [8.73, 7.744, 19.055], [7.28, 9.07, 19.122], [0.289, 5.905, 20.73], [9.381, 4.033, 21.064], [7.248, 0.023, 20.548], [9.059, 2.378, 24.704], [2.064, -0.063, 24.654], [0.317, 1.229, 24.282], [0.321, -0.025, 22.698], [5.582, 2.623, 19.412], [9.072, 9.066, 23.184], [9.07, -0.062, 24.656], [0.316, 2.702, 22.896], [3.818, 6.477, 24.28], [2.098, 0.503, 15.355], [5.502, 6.466, 20.764], [5.567, 7.627, 24.707], [5.506, 7.92, 19.336], [5.563, -0.063, 24.64], [7.28, 5.18, 20.477], [7.325, -0.03, 22.698], [2.068, 3.815, 23.177], [9.505, 1.172, 20.021], [8.857, 6.529, 20.721], [7.101, 1.187, 18.91], [3.82, 5.364, 20.486], [5.602, 9.237, 21.018], [9.063, 3.812, 23.178], [7.304, 5.223, 22.698], [8.763, 2.061, 18.058], [3.746, 0.187, 20.556], [5.56, 1.232, 20.928], [5.561, 3.817, 23.181], [2.07, 2.379, 24.705], [7.127, 6.479, 18.864], [2.068, 7.629, 24.706], [1.727, 1.21, 20.691], [5.561, 3.966, 21.059], [3.867, 1.478, 19.054], [7.322, 7.948, 22.895], [8.575, 7.681, 16.985], [5.563, 5.185, 24.659], [8.99, 9.314, 21.025], [3.806, -0.032, 22.693], [1.811, 4.113, 20.989], [5.568, 9.058, 23.177], [5.56, 2.377, 24.705], [2.168, 6.608, 20.552], [3.819, 7.944, 22.887], [4.102, 4.102, 19.0], [3.813, 1.228, 24.274], [0.388, 2.681, 20.542], [3.815, 2.691, 22.879], [2.154, 9.205, 21.081], [7.317, 6.476, 24.282], [0.321, 7.948, 22.885], [0.322, 5.224, 22.693], [7.31, 2.697, 22.886], [0.378, -0.455, 20.455], [0.32, 6.481, 24.276], [2.069, 9.065, 23.179], [3.822, 5.22, 22.696], [2.232, 8.05, 19.003], [0.196, 5.878, 15.906], [3.891, 6.659, 18.712], [7.313, 1.231, 24.276], [9.073, 7.627, 24.708], [5.88, 3.324, 13.393], [6.782, 8.28, 14.707], [10.392, 0.766, 14.816], [6.908, 7.422, 16.204], [5.844, 0.949, 14.341], [9.735, 2.174, 10.191], [0.031, 3.15, 14.395], [10.134, 1.04, 17.025], [0.062, 5.561, 18.662], [0.348, 8.762, 14.832], [3.04, 7.871, 14.97], [2.089, 1.345, 17.507], [5.831, 1.631, 15.999], [1.349, 9.95, 18.672], [3.949, 10.036, 14.405], [0.219, 4.561, 17.148], [9.153, 3.762, 16.852], [0.289, 2.995, 18.606], [6.303, 5.76, 15.947], [1.348, 7.407, 15.288], [4.272, 4.877, 16.875], [4.768, 0.387, 16.656], [5.502, 8.187, 11.863], [1.66, 7.509, 17.12], [7.6, 1.443, 16.346], [5.63, 8.162, 17.196], [4.255, 2.902, 15.239], [0.209, 7.943, 19.687]]}, "notes_on_the_results": {"known_limit": "Where our DFT code holds a lanthanide's 4f shell in the core, it uses pslibrary's PAW files with an added f projector. That projector was set by agreement with VASP, so a repeat in VASP isn't wholly independent. "}, "run_times": ["melt and quench of 2 cells with the learned potential PET-MAD, 64 runs (170 atoms): 2,576 to 5,684 s each on 4 vCPUs (AMD EPYC, Intel Xeon).", "r²SCAN relaxation in our DFT code, 128 runs (170 atoms): 158 to 1,750 s each on 16 vCPUs (AMD EPYC, Intel Xeon).", "HSE06 single point in our DFT code, 4 runs (170 atoms): 580 to 999 s each on 16 vCPUs (AMD EPYC, Intel Xeon)."]}